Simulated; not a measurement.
{"film": "organosilicate glass (SiCOH) with one methyl group to each Si", "guest": "In", "charge": "+1", "method": "Plane-wave PAW DFT in our DFT code, at Γ, in fixed periodic cells with one added atom of the guest. Many starts were proposed by a learned potential, and r²SCAN found every structure here, with a cutoff of 330 eV, coarse grids and a held total spin. Energies are single points at those structures, with a free spin and the program's search for lower electronic states, in r²SCAN, r²SCAN+rVV10 and PBEsol at 570 eV, and in HSE06 and DD-PBE0 at 510 eV. (The cutoffs are smooth, and the program's warnings quote their upper ends, 10% higher.) Another method may prefer another site, spin or path than r²SCAN's. DD-PBE0 is PBE0 with 1/ε∞ of exact exchange, here 0.47. A full shell with a wide gap was tested for a magnetic state only in r²SCAN. There is no spin–orbit coupling, and no thermal or zero-point term. A cell's highest filled and lowest empty Kohn–Sham levels are given where they lie at the guest, shifted for its images, which can put them outside the gap.", "cells": "The film is modelled by 5 periodic cells, with no surface, which were chosen from 12 for a low energy and a wide gap. Each was built from chosen groups, with no dangling bond, by Wooten, Winer and Weaire's bond switching on our own rough springs, at a chosen 1.3 g/cm³, so its chemistry is assumed, and a deposited film has more defects. The learned potential PET-MAD-S 1.6 then relaxed each, with or without a brief anneal, and kept whichever of 70 or more local disturbances lowered it, and r²SCAN+rVV10 relaxed it to zero stress. This record uses 3 of them.", "check_against_measurements": "This film and charge haven't been checked. In the method's main check, which it missed, singly charged ions' barriers in SiO₂ and As₂Se₃ were about a quarter too low. Six looser comparisons were from 56% too low to 31% too high, and four disputed or doubtful measurements were missed by factors of 2 to 9.", "known_errors": "Cells' barriers scatter by a median 21% of their mean. A missed chain leaves a barrier too high, and a missed site too low. Searched twice as hard from another seed, 11 barriers under 2.8 eV moved by a mean of 7% (37% at worst). Higher ones are usually too high: 11 moved by a mean of 12% (39% at worst), mostly downwards. The RPA, at r²SCAN's structures, differed from 113 full shells' barriers by a mean of 4%, and VASP's r²SCAN from 14 barriers by 1%. In cells four times as large, 9 barriers at charge +1 moved by a mean of 1.4%, and 3 other saddles weren't found again. Real films have rarer and deeper traps, and other defects, than a few small cells do.", "film_alone": {"atoms_in_a_cell": {"Si": 22, "C": 22, "O": 33, "H": 66}, "density_g_per_cm3": 1.5, "r²SCAN_permittivity_at_Γ_as_a_median_of_three_cells": {"static": 3.07, "optical": 2.14}, "gap_at_Γ_eV": {"r²SCAN": 6.06, "r²SCAN+rVV10": 5.91, "PBEsol": 5.47, "HSE06": 6.88, "DD-PBE0": 9.55}}, "definitions": "A cell's barrier is the highest top on the lowest chain of hops found that takes the guest from its lowest site to a site at least 10 Å away, and counts from the lowest site. The search, in r²SCAN, pulled the guest from the low sites in many directions, ran elastic bands between some of them, converged the saddles that mattered, and relaxed to both sides of each. The other methods were run only at the first site and r²SCAN's one or two highest tops, so they can miss their own highest. It's that atom's own barrier, with no field and no other defect. The charge is the whole cell's, and the barrier has no correction for its images. The film's strain energy is that of its atoms as they stand, with the guest taken away, over the untouched film. Its lasting change compares the last site with the first, each emptied and relaxed. Two of the film's atoms count as bonded up to 0.33 Å over their covalent radii's sum, unless both are Si, Ge, B or P and they share two or more N, O or C neighbours. A bond is listed as broken or made only if their distance also changes by over 0.5 Å, and a metal's contacts with metals, Si or Ge aren't listed.", "this_charge's_mean_energy_over_the_stablest_at_mid-gap_eV": {"r²SCAN": 0.0, "HSE06": 0.0}, "mean_barrier_eV": {"r²SCAN": 0.87, "r²SCAN+rVV10": 0.88, "PBEsol": 0.8, "HSE06": 0.85, "DD-PBE0": 0.83}, "methods_spread_percent_of_r²SCAN's": 9, "methods_agree_on_the_cells'_order": true, "rates": {"about": "log₁₀ of the rate a second of such a move, from each method's mean barrier, with an assumed prefactor of 10¹³ a second, no field, and the film and the charge unchanged. An error of 0.2 eV is 1.5 powers of ten at 400 °C.", "100 °C": {"r²SCAN": 1.2, "r²SCAN+rVV10": 1.1, "PBEsol": 2.2, "HSE06": 1.5, "DD-PBE0": 1.8, "r²SCAN's_slowest_and_fastest_cells": [-1.1, 3.2]}, "400 °C": {"r²SCAN": 6.5, "r²SCAN+rVV10": 6.4, "PBEsol": 7.0, "HSE06": 6.6, "DD-PBE0": 6.8, "r²SCAN's_slowest_and_fastest_cells": [5.2, 7.6]}}, "by_cell": {"cell 1": {"search": "77 pulls and 1 bands met 41 sites and 12 converged saddles, in 4,435 force calls, of which the last 3,767 gained little or nothing.", "barrier_eV": {"r²SCAN": 1.04, "r²SCAN+rVV10": 1.07, "PBEsol": 1.02, "HSE06": 0.98, "DD-PBE0": 0.96}, "r²SCAN": {"lowest_site": {"film's_bonds_changed": "none", "neighbours_Å": "O 2.54, O 2.55, O 2.63", "guest's_Bader_charge_e": 0.86, "cell's_moment_μB": 0, "highest_filled_level": {"over_the_film's_valence_edge_eV": -0.73, "share_on_the_guest": 0.56}, "lowest_empty_level": {"over_the_film's_valence_edge_eV": 4.5, "share_on_the_guest": 0.47}, "film's_strain_energy_eV": 0.58, "atoms_within_3.6_Å_of_the_guest_xyz": "O 1.55 -1.00 -1.74; O 1.74 1.66 0.85; O 1.52 -1.55 1.48; O 1.75 1.50 -1.72; H -2.67 1.26 0.78; O 0.86 -3.15 -0.54; Si 2.06 2.55 -0.51; H -1.39 -2.62 1.54; Si 0.98 -3.06 1.08; H -2.36 -2.30 -0.86; Si 2.41 0.21 -2.46; Si 1.31 -2.61 -2.01; H -0.50 1.88 3.01"}, "highest_top": {"distance_from_the_lowest_site_Å": 4.7, "film's_bonds_changed_since_then": "none", "neighbours_Å": "O 2.39", "guest's_Bader_charge_e": 0.88, "cell's_moment_μB": 0, "lowest_empty_level": {"over_the_film's_valence_edge_eV": 3.0, "share_on_the_guest": 0.55}, "film's_strain_energy_eV": 0.6, "atoms_within_3.6_Å_of_the_guest_xyz": "O -0.96 2.16 0.34; H 1.05 -2.14 -1.39; H 0.28 -1.11 -2.64; H -0.32 0.34 2.86; H 1.15 1.23 2.37; H 2.95 -0.29 0.65; C 0.14 1.33 2.80; H -0.33 -1.98 2.50; C 1.03 -1.89 -2.45; H 2.13 -2.39 0.82; H -0.36 1.98 -2.62; Si -0.92 2.58 1.96; H -2.78 -1.59 -1.22; Si -1.98 2.69 -0.90; O -3.07 1.51 -1.02"}, "hops": [{"top_eV": 1.04, "neighbours_at_the_top_Å": "O 2.39", "next_site_eV": 0.75, "neighbours_there_Å": "O 2.58", "guest_moves_Å": 7.0, "film's_largest_move_Å": 2.1, "lesser_sites_passed": 1}, {"top_eV": 0.91, "neighbours_at_the_top_Å": "O 2.54", "next_site_eV": 0.33, "neighbours_there_Å": "O 2.52, O 2.52", "guest_moves_Å": 3.0, "film's_largest_move_Å": 2.4, "lesser_sites_passed": 3}, {"top_eV": 0.64, "neighbours_at_the_top_Å": "none (the nearest is H at 2.69)", "next_site_eV": 0.01, "neighbours_there_Å": "O 2.53, O 2.58", "guest_moves_Å": 6.2, "film's_largest_move_Å": 1.1, "lesser_sites_passed": 1}], "film's_bonds_changed_at_the_end": "none", "lasting_change_in_the_film_eV": -0.15}}, "cell 2": {"search": "116 pulls and 3 bands met 53 sites and 9 converged saddles, in 5,668 force calls, of which the last 4,230 gained little or nothing.", "barrier_eV": {"r²SCAN": 0.73, "r²SCAN+rVV10": 0.7, "PBEsol": 0.6, "HSE06": 0.78, "DD-PBE0": 0.72}, "r²SCAN": {"lowest_site": {"film's_bonds_changed": "none", "neighbours_Å": "O 2.50, O 2.51", "guest's_Bader_charge_e": 0.88, "cell's_moment_μB": 0, "lowest_empty_level": {"over_the_film's_valence_edge_eV": 3.53, "share_on_the_guest": 0.51}, "film's_strain_energy_eV": 0.53, "atoms_within_3.6_Å_of_the_guest_xyz": "O -1.95 -0.16 1.56; O -1.46 -2.04 0.03; H 0.38 1.67 -2.43; H 2.20 -2.03 -0.07; H -1.32 1.12 -2.56; H 0.20 1.73 2.63; Si -2.55 -1.66 1.20; O -1.66 2.90 -0.15; C -0.64 1.98 -2.66; H -2.87 -0.18 -1.85; H 1.47 -0.08 -3.09; H -3.20 1.10 -0.67; H 2.63 2.01 1.26"}, "highest_top": {"distance_from_the_lowest_site_Å": 7.3, "film's_bonds_changed_since_then": "none", "neighbours_Å": "O 2.66", "guest's_Bader_charge_e": 0.88, "cell's_moment_μB": 0, "highest_filled_level": {"over_the_film's_valence_edge_eV": -0.9, "share_on_the_guest": 0.5}, "film's_strain_energy_eV": 0.97, "atoms_within_3.6_Å_of_the_guest_xyz": "O 0.90 1.39 -2.08; O -0.64 -0.64 -2.57; H -2.40 0.71 1.17; O 0.61 2.70 0.11; H -0.29 -0.81 2.63; H 1.06 -1.73 1.95; O 2.00 1.34 1.74; O -2.45 -1.46 -1.00; C 0.75 -1.08 2.76; H 1.97 -2.55 0.14; Si 0.37 2.85 -1.49; Si 0.54 0.26 -3.20; O -1.24 2.83 -1.68; C -3.41 0.40 0.89; Si -1.85 -1.74 -2.48; Si 1.95 0.30 2.99"}, "hops": [{"top_eV": 0.5, "neighbours_at_the_top_Å": "O 2.58, O 2.63", "next_site_eV": 0.17, "neighbours_there_Å": "O 2.53, O 2.57", "guest_moves_Å": 5.1, "film's_largest_move_Å": 2.0}, {"top_eV": 0.73, "neighbours_at_the_top_Å": "O 2.66", "next_site_eV": 0.27, "neighbours_there_Å": "O 2.64", "guest_moves_Å": 6.1, "film's_largest_move_Å": 2.1, "lesser_sites_passed": 3}, {"top_eV": 0.47, "neighbours_at_the_top_Å": "none (the nearest is H at 2.84)", "next_site_eV": 0.01, "neighbours_there_Å": "O 2.50, O 2.53", "guest_moves_Å": 4.2, "film's_largest_move_Å": 2.1}], "film's_bonds_changed_at_the_end": "none", "lasting_change_in_the_film_eV": 0.0}}, "cell 3": {"search": "123 pulls and 5 bands met 91 sites and 16 converged saddles, in 7,831 force calls, of which the last 4,070 gained little or nothing.", "barrier_eV": {"r²SCAN": 0.85, "r²SCAN+rVV10": 0.88, "PBEsol": 0.79, "HSE06": 0.78, "DD-PBE0": 0.81}, "r²SCAN": {"lowest_site": {"film's_bonds_changed": "none", "neighbours_Å": "O 2.54, O 2.54", "guest's_Bader_charge_e": 0.87, "cell's_moment_μB": 0, "highest_filled_level": {"over_the_film's_valence_edge_eV": -0.86, "share_on_the_guest": 0.52}, "lowest_empty_level": {"over_the_film's_valence_edge_eV": 4.02, "share_on_the_guest": 0.49}, "film's_strain_energy_eV": 0.56, "atoms_within_3.6_Å_of_the_guest_xyz": "O 1.60 -0.96 1.72; O -1.95 -1.51 -0.63; O -0.72 -0.72 2.67; O 0.17 -2.89 -0.34; H -2.61 1.55 -0.52; H 0.21 -0.54 -3.03; H -2.78 0.82 1.09; H 2.96 -0.76 -1.07; Si 0.84 -0.52 3.12; C -3.23 0.89 0.10; H 1.74 1.50 -2.47; Si -1.36 -3.02 -0.92; Si -3.44 -0.77 -0.67"}, "highest_top": {"distance_from_the_lowest_site_Å": 6.7, "film's_bonds_changed_since_then": "none", "neighbours_Å": "O 2.52", "guest's_Bader_charge_e": 0.87, "cell's_moment_μB": 0, "lowest_empty_level": {"over_the_film's_valence_edge_eV": 3.13, "share_on_the_guest": 0.52}, "film's_strain_energy_eV": 0.51, "atoms_within_3.6_Å_of_the_guest_xyz": "O 0.43 1.53 -1.96; H -1.89 1.13 1.60; H -0.30 1.23 2.43; H -2.39 0.88 -1.12; H 0.06 -2.61 1.04; H 2.48 -0.88 -1.11; C -1.36 1.01 2.55; H 0.75 -1.73 2.44; H -1.98 -0.22 -2.46; C -2.24 0.81 -2.20; H -1.48 -0.02 2.91; C 2.44 -0.52 -2.14; Si 2.05 1.28 -2.29; H 1.75 -1.15 -2.70; C 0.38 -2.70 2.09; Si -0.94 1.99 -2.77; H 2.87 -0.20 2.13"}, "hops": [{"top_eV": 0.71, "neighbours_at_the_top_Å": "none (the nearest is H at 2.58)", "next_site_eV": 0.49, "neighbours_there_Å": "O 2.54, O 2.60", "guest_moves_Å": 2.9, "film's_largest_move_Å": 2.0, "lesser_sites_passed": 2}, {"top_eV": 0.85, "neighbours_at_the_top_Å": "O 2.52", "next_site_eV": 0.3, "neighbours_there_Å": "O 2.49", "guest_moves_Å": 7.5, "film's_largest_move_Å": 1.8, "lesser_sites_passed": 1}, {"top_eV": 0.78, "top_is": "the highest point of a pull or a band, as no saddle converged", "neighbours_at_the_top_Å": "O 2.48", "next_site_eV": 0.28, "neighbours_there_Å": "O 2.58", "guest_moves_Å": 4.7, "film's_largest_move_Å": 2.4}, {"top_eV": 0.42, "neighbours_at_the_top_Å": "O 2.62", "next_site_eV": 0.24, "neighbours_there_Å": "O 2.48", "guest_moves_Å": 3.0, "film's_largest_move_Å": 1.6, "lesser_sites_passed": 1}], "film's_bonds_changed_at_the_end": "none", "lasting_change_in_the_film_eV": -0.07}}}, "run_times": ["further relaxations at one charge, in r²SCAN at the searches' cutoff, in our DFT code, 3 runs (144 atoms): 557 to 1,261 s each on 8 vCPUs (AMD EPYC, Intel Xeon).", "a stretch of the search for hops, in r²SCAN at the searches' cutoff, in our DFT code, 3 runs (144 atoms): 5,619 to 7,420 s each on 16 vCPUs (AMD EPYC, Intel Xeon).", "single points in r²SCAN, with the search for lower states, in our DFT code, 9 runs (143 to 144 atoms): 53 to 654 s each on 8 vCPUs (AMD EPYC, Intel Xeon).", "single points in r²SCAN, then r²SCAN+rVV10, then PBEsol, with the search for lower states, in our DFT code, 8 runs (144 atoms): 53 to 438 s each on 8 vCPUs (AMD EPYC, AMD EPYC 9755, Intel Xeon).", "single points in HSE06, then DD-PBE0, with the search for lower states, in our DFT code, 4 runs (144 atoms): 132 to 276 s each on 16 vCPUs (AMD EPYC, Intel Xeon).", "single points in HSE06, then DD-PBE0, with the search for lower states, in our DFT code, 4 runs (144 atoms): 15 s each on one H100.", "relaxations of the film with the guest taken out, in r²SCAN at the searches' cutoff, in our DFT code, 3 runs (143 atoms): 765 to 1,015 s each on 4 vCPUs (Intel Xeon)."]}